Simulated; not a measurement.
{"formula": "Tl4Mg3MnF12", "space_group": "Im-3m", "property": "effective masses", "method": {"name": "r²SCAN+U without spin–orbit coupling or phonons, as the bare bands' conductivity masses, averaged over each edge's carriers at 300 K", "program": "The DFT code and BoltzTraP2 26.3.1"}, "notes": ["The distance to the next band is the least at one k-point, among the states within 0.1 eV of the edge.", "A density-of-states mass is that of one band with both spins which would hold as many carriers.", "Spin–orbit coupling on its heavy atoms can change the masses markedly.", "The moments are held in their order, which a real crystal may have lost at 300 K. Another order, even of nearly the same energy, can halve or double a heavy mass.", "Values are capped at 50 mₑ. A heavier mass is only rough, and the interpolation's noise can make it far too light.", "The calculated cell is nearly 4 copies of a smaller one. That folds the bands, so the next band can be the same one, brought from another wavevector.", "These masses can depend strongly on the U, and with the same U two codes differed by a quarter in one of our tests. Real carriers in such a crystal may hop as small polarons, which are left out.", "The remaining notes are on the crystal's structure and ground state.", "In our tests on five chlorides and bromides, the gap in r²SCAN with a U was up to 1.5 eV too narrow. We have tested no fluoride, whose gap may be several eV too narrow.", "With spin–orbit coupling a gap in r²SCAN+U is usually too narrow, so it needn't be nearer the real one than the gap without.", "r²SCAN+U can choose the wrong magnetic order, or give one to a crystal that really has none."], "caution": "Some of these results are doubtful; see the notes after them.", "values": {"electron_mass_mₑ": 0.49, "electron_density_of_states_mass_mₑ": 0.3, "effective_density_of_conduction_states_at_300_K_per_cm3": 4.1e+18, "distance_to_the_next_conduction_band_of_its_spin_eV": 0.38, "distance_to_the_conduction_bottom_of_the_other_spin_eV": 0.19, "hole_mass_mₑ": "over 50", "hole_density_of_states_mass_mₑ": 26, "effective_density_of_valence_states_at_300_K_per_cm3": 3.3e+21, "distance_to_the_next_valence_band_of_its_spin_eV": 0.0, "distance_to_the_valence_top_of_the_other_spin_eV": 0.47}, "structure": {"cell": {"a": 8.241}, "sites": [["Tl", "8c", 0.25, 0.25, 0.25], ["Mg", "6b", 0, 0.5, 0.5], ["Mn", "2a", 0, 0, 0], ["F", "12d", 0.25, 0, 0.5], ["F", "12e", 0.2588, 0, 0]], "relaxed_in": "r²SCAN+U (U = 1.7 eV on Mn)", "starting_structure": "a calculated one from the Alexandria database"}, "ground_state": {"method": "r²SCAN+U", "program": "dft", "energy_above_hull_meV_per_atom": 2, "magnetic_order": "ferromagnetic", "kind_of_order_is_decided_in_this_method": false}, "notes_on_the_results": {"notes": ["Holes: 58 mₑ in all directions. Their density-of-states mass, that of one band with both spins which would hold as many carriers as all their valleys do, is 25.7 mₑ. Two bands of one spin meet at the edge, to within 5 meV. The other spin's edge lies about 0.47 eV lower.", "The remaining notes are on the crystal's structure and ground state.", "The magnetic order is undecided, since the lowest states are too close to rank with confidence. The spins lie 7.1 Å or more apart and hardly couple, so they would be paramagnetic at all but the lowest temperatures.", "The gap depends on the order: in r²SCAN+U and on the same k-points, another state, with opposed spins and no net moment, has a gap that is 0.09 eV wider."], "on_the_method": {"known_error": "We have no test on magnets or on bands as narrow as its holes', whose masses depend strongly on the functional and the U, and whose real carriers often hop as small polarons."}}, "run_times": {"this_property": ["r²SCAN+U single point with band energies, 6 runs (20 atoms, 6×6×6 k-mesh, spin-polarised): from 8 s (bands at 16 k-points) to 40 s (bands at 320 k-points) on 16 vCPUs, summing to 2.1 min.", "BoltzTraP2, band interpolation and Boltzmann transport (20 atoms, 14 bands, 82 irreducible k-points): 6 s on 4 vCPUs (AMD EPYC).", "Together these used 35 vCPU-minutes."]}}